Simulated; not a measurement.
{"material": "amorphous Co₅₉Ta₂₀Fe₁₅B₆", "nominal_atomic_percent": {"B": 6.0, "Co": 59.0, "Fe": 15.0, "Ta": 20.0}, "how_its_cells_were_made": "The learned potential PET-OMat-S 1.0 cooled 4 melts of about 100 atoms (starting temperature 3900 to 4300 K) at 110 to 120 K/ps, with its pressure corrected to DFT's, to 45% of their starting temperature, and then to 300 K in a few ps. VASP, in r²SCAN at one k-point, with collinear spin from a ferromagnetic start, then relaxed each glass's atoms and volume at 0 K. So fast a quench leaves more disorder than a real glass has, and the composition may really crystallise or unmix.", "cell": "Number 4 of 4. One cell's values scatter about the glass's.", "atoms_in_the_cell": {"B": 6, "Co": 60, "Fe": 15, "Ta": 20}, "structure": {"method": "A learned potential's quench, relaxed in r²SCAN by VASP.", "cubic_cell_side_angstrom": 10.691, "positions_angstrom": {"B": [[7.17, 8.9, 6.06], [2.23, 6.64, 2.56], [9.91, 2.73, 7.0], [3.63, 7.16, 10.24], [7.12, 7.31, 0.22], [8.9, 5.36, 2.1]], "Co": [[1.24, 2.56, 7.01], [4.63, 10.25, 8.78], [1.19, 0.85, 9.3], [5.08, 3.61, 4.0], [8.29, 8.59, 9.86], [1.9, 2.21, 0.56], [9.34, 0.33, 9.31], [3.44, 1.66, 7.28], [3.54, 1.26, 9.85], [0.4, 6.37, 6.36], [0.69, 5.28, 8.49], [1.47, 7.58, 8.18], [5.62, 1.86, 8.53], [5.33, 8.16, 5.84], [9.4, 3.78, 0.9], [8.69, 7.45, 1.91], [7.23, 6.44, 9.07], [1.29, 6.94, 4.19], [1.65, 9.26, 3.51], [9.42, 3.99, 3.53], [10.39, 10.56, 4.49], [6.91, 9.02, 1.27], [2.81, 9.09, 9.86], [7.35, 5.51, 0.86], [3.35, 5.43, 3.77], [2.83, 2.96, 4.85], [3.7, 7.84, 3.73], [8.74, 10.26, 0.76], [9.27, 6.15, 4.74], [3.61, 10.24, 2.87], [5.66, 2.13, 0.19], [5.21, 5.68, 10.27], [2.77, 3.71, 2.36], [7.39, 6.82, 6.6], [10.06, 8.17, 3.72], [6.46, 4.45, 7.47], [8.12, 10.59, 5.44], [5.03, 6.28, 7.71], [3.01, 7.02, 5.91], [6.33, 8.53, 8.04], [0.51, 3.17, 2.21], [0.49, 2.33, 4.74], [0.73, 7.87, 1.71], [4.23, 1.1, 4.82], [1.94, 0.57, 5.57], [8.22, 9.8, 7.68], [5.37, 8.15, 10.08], [0.24, 5.66, 2.07], [7.21, 5.58, 3.29], [10.53, 1.19, 0.6], [9.23, 8.53, 5.84], [9.04, 2.11, 5.28], [10.37, 4.25, 5.87], [8.33, 9.77, 3.17], [8.15, 1.78, 0.05], [3.21, 5.81, 1.09], [2.22, 3.18, 8.99], [2.97, 5.55, 9.18], [1.47, 6.92, 10.44], [6.87, 0.66, 1.8]], "Fe": [[6.84, 10.62, 9.6], [5.19, 2.9, 6.26], [3.77, 3.61, 0.16], [3.79, 8.24, 7.78], [9.6, 7.64, 7.98], [7.48, 7.7, 4.23], [5.14, 4.61, 1.83], [10.56, 9.92, 2.07], [2.34, 10.26, 7.79], [3.51, 9.54, 5.39], [1.11, 4.62, 4.12], [2.02, 10.48, 0.86], [1.25, 4.51, 0.15], [4.47, 3.84, 8.61], [3.05, 8.24, 1.41]], "Ta": [[8.93, 5.01, 7.7], [5.79, 9.69, 3.7], [0.15, 9.14, 9.99], [7.22, 3.27, 2.14], [7.59, 4.1, 5.3], [10.36, 0.46, 7.03], [9.58, 6.12, 10.41], [9.29, 1.47, 2.77], [5.52, 7.12, 2.05], [5.33, 5.91, 5.08], [4.45, 1.86, 2.32], [5.69, 0.01, 6.64], [1.06, 8.78, 5.94], [6.71, 1.57, 4.4], [4.8, 10.2, 0.71], [1.65, 1.12, 3.04], [2.68, 4.72, 6.67], [7.83, 1.94, 7.53], [7.23, 3.87, 9.79], [10.18, 2.95, 9.27]]}}, "density": {"method": "The volume that VASP's r²SCAN gave after the learned potential's quench.", "known_error": "Against 31 measured amorphous metals it was 3% high on average, and its root-mean-square error in a change was 9%.", "g_per_cm3": 10.9}}